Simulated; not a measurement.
{"formula": "CaAu2Br8", "space_group": "I422", "property": "refractive index and optical absorption", "method": {"name": "r²SCAN+rVV10 by independent particles, moved to HSE06's gap, without excitons, local fields, phonons or spin–orbit coupling", "program": "dft", "known_error": "In our tests on 54 crystals with direct gaps over 1.2 eV, it missed the refractive index measured below the gap by 3% on average, while Abbe numbers were about a quarter too high, and absorption near the edge was often only half the measured."}, "notes": ["If p, d or f levels of Au form a band edge, spin–orbit coupling mixes them, which can brighten a weak or forbidden transition, though not one that parity forbids, and can shrink the spread between polarisations.", "Coordinates of k are in the reciprocal axes of the conventional cell."], "caution": "The crystal's structure or ground state is in some doubt; see the notes after the results.", "structure": {"cell": {"a": 7.157, "c": 12.714}, "sites": [["Ca", "2a", 0, 0, 0], ["Au", "4d", 0, 0.5, 0.25], ["Br", "16k", 0.1794, 0.3274, 0.8836]], "relaxed_in": "r²SCAN+rVV10", "starting_structure": "a guess, made by putting other elements into a structure that a learned potential had relaxed, and scaling its cell"}, "values": {"refractive_index_at_long_wavelengths": 2.52, "electronic_permittivity": 6.39, "refractive_index_at_589_nm": 3.05, "refractive_index_at_589_nm_by_polarisation": {"across c": 2.45, "along c": 4.26}, "birefringence_at_long_wavelengths": 0.455, "birefringence_at_589_nm": 1.818, "abbe_number": null, "onset_of_direct_absorption_at_1_per_μm_eV": 1.51, "onset_above_band_gap_eV": 0.06, "onset_of_direct_absorption_at_10_per_μm_eV": 1.94, "direct_absorption_at_589_nm_per_μm": 20, "efficiency_of_an_ideal_solar_cell_0.5_μm_thick_by_direct_absorption_percent": 29.9}, "ground_state": {"method": "r²SCAN+rVV10", "program": "dft", "energy_above_hull_meV_per_atom": 27, "magnetic_order": "none"}, "notes_on_the_results": {"notes": ["Every transition is moved up by 0.59 eV, which makes the least direct gap 1.51 eV, as in HSE06. The band gap in HSE06 is 1.44 eV, and without phonons nothing is absorbed between the two.", "The transition across r²SCAN+rVV10's least direct gap, at a point near k = (0.43, 0.43, 0), is weak: its Kane energy 2|p|²/m is 0.24 eV, as a mean over polarisations (0.36 across c and 0.00 along c). The first transition at that point whose mean Kane energy is 1 eV or more lies 1.30 eV higher.", "Some polarisation reaches 1 per μm at 1.51 eV, and at 1.77 eV all of them do, a spread of 0.27 eV. By axis, it is first reached at 1.51 eV across c and 1.77 eV along c.", "Up to 9 eV, the mean ε₂, smoothed by 0.1 eV, has peaks of 6.4 at 2.2 eV, 5.1 at 4.0 eV and 4.9 at 7.9 eV.", "Light of 589 nm lies above the direct gap, so the index there is the real part of a complex one, which we haven't tested and which can change fast with the wavelength. The mean index doesn't rise from 656 nm to 486, where it is 3.06 and 2.66, so it has no Abbe number.", "The mean indices, the absorption, its onsets and the efficiency are from n and k averaged over the three principal polarisations, whose permittivities are the eigenvalues of the complex tensor. The electronic permittivity is the mean of those eigenvalues in the static limit, and so needn't be the mean index squared. At 589 nm the three polarisations have indices of 2.45, 2.45 and 4.26, and coefficients 4πk/λ of 12, 12 and 36 per μm. Where the polarisations differ much, a real film or powder can be far from their mean, depending on its grains' size and orientation.", "Sunlight (AM1.5G) offers 31.1 mA/cm² above the band gap of 1.44 eV, of which a film 500 nm thick on a mirror, with no reflection at its front, absorbs 28.4 by direct transitions. With only the radiative loss of a perfect absorber with that gap, a film's efficiency would be 29.9%.", "Spin–orbit coupling, which is left out, narrows the band gap by 0.07 eV, but hardly changes the least direct one.", "The onsets share the error of HSE06's gap. In our one test on a compound with trivalent Cu, Ag or Au, the mixed-valent AgO, HSE06's gap was a few tenths of an eV narrower than the measured one. But that measurement is probably of its wider, direct gap, so the test may show no error. HSE06 often overstates other metals' gaps between d levels.", "The remaining notes are on the crystal's structure and ground state.", "In our tests on compounds of Rh, Ir, Pd, Pt or Au with oxygen or a halogen, so narrow a gap in r²SCAN+rVV10 was typically 45 to 65% narrower than HSE06's, which may itself be too wide."]}, "run_times": {"this_property": ["HSE06 single point with band energies (11 atoms, 75 k-points, bands at 8 k-points): 25 s on 16 vCPUs (AMD EPYC).", "r²SCAN+rVV10 single point with independent-particle optics (11 atoms, 5×5×5 k-mesh, 115 bands, k·p interpolation between the k-points): 86 s on 4 vCPUs (Intel Xeon).", "r²SCAN+rVV10 single point with independent-particle optics (11 atoms, 5×5×5 k-mesh, 1 k-point for the optics, 23 empty bands): 56 s on 4 vCPUs (Intel Xeon).", "Together these used 16 vCPU-minutes."]}}